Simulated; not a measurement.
{"formula": "Hf2MoO6", "space_group": "P-1", "property": "electronic permittivity and Born charges", "method": {"name": "HSE06 perturbation theory, with the ions held, on the structure from r²SCAN+U (U = 2.7 eV on Mo), in its magnetic order", "program": "dft", "known_error": "In our tests of HSE06 on 15 magnetic insulators, beside four in which it gave no value or didn't finish, the electronic permittivity was typically 6% from the measured one, and no crystal's mean error was much over 10%, except in two compounds of Eu, whose values were 20 and 51% too high, but no tested crystal had a moment on a 4d or 5d metal."}, "notes": ["The indices and the reflectance, at normal incidence, hold well below the gap and above the vibrations, and the polarisability is by Clausius and Mossotti's relation. A single permittivity is a mean over directions, and the single index and the reflectance follow from the mean electronic permittivity. The principal indices are listed lowest first, and the birefringence is their spread.", "Tensors have x along a and y in the plane of a and b, and a Born tensor is that of the atom at its site's listed position, with a row for each direction of the field. An element's sites are numbered in the structure's order.", "The structure's stability wasn't tested in HSE06.", "The values leave out spin–orbit coupling.", "The remaining notes are on the crystal's structure and ground state.", "The gap in r²SCAN+U may be too narrow, but a U on Mo or W can also open a gap in a crystal that is really a metal.", "r²SCAN+U can choose the wrong magnetic order, or give one to a crystal that really has none."], "caution": "Some of these results are doubtful; see the notes after them.", "values": {"electronic_permittivity": 5.36, "refractive_index": 2.32, "principal_refractive_indices": [2.149, 2.283, 2.502], "birefringence": 0.352, "reflectance_below_the_gap": 0.157, "electronic_polarisability_Å3_per_formula_unit": 14.2, "electronic_permittivity_tensor": [[6.16, -0.32, 0.22], [-0.32, 4.78, 0.17], [0.22, 0.17, 5.15]], "born_charges_e": [{"site": "Hf", "mean": 5.32, "tensor": [[5.14, -0.17, 0.29], [-0.03, 5.09, -0.22], [-0.01, -0.04, 5.73]]}, {"site": "Mo", "mean": 5.19, "tensor": [[6.48, -1.16, 0.85], [-0.85, 4.34, 1.3], [0.68, 0.82, 4.74]]}, {"site": "O1", "mean": -2.73, "tensor": [[-2.82, 0.26, 0.01], [0.13, -2.34, -1.44], [0.01, -1.24, -3.04]]}, {"site": "O2", "mean": -2.61, "tensor": [[-2.33, -0.01, -0.14], [-0.01, -2.8, -0.22], [-0.01, -0.13, -2.7]]}, {"site": "O3", "mean": -2.57, "tensor": [[-3.23, 0.5, -0.59], [0.32, -2.12, 1.22], [-0.33, 1.0, -2.36]]}]}, "structure": {"cell": {"a": 3.314, "b": 4.043, "c": 7.915, "alpha": 75.58, "beta": 78.78, "gamma": 89.8}, "sites": [["Hf", "2i", 0.3222, 0.328, 0.3442], ["Mo", "1a", 0, 0, 0], ["O", "2i", 0.1175, 0.7941, 0.7888], ["O", "2i", 0.266, 0.7556, 0.4641], ["O", "2i", 0.4236, 0.7302, 0.1182]], "relaxed_in": "r²SCAN+U (U = 2.7 eV on Mo)", "starting_structure": "a calculated one from the Alexandria database"}, "ground_state": {"method": "r²SCAN+U", "program": "dft", "energy_above_hull_meV_per_atom": 76, "magnetic_order": "ferromagnetic", "kind_of_order_is_decided_in_this_method": false}, "notes_on_the_results": {"notes": ["The field's k-mesh was a little too coarse. So HSE06's response is corrected by half of the change that PBEsol+U shows from that mesh to a converged one, since HSE06's electronic permittivity changed by about that share in our tests. Uncorrected, the mean electronic permittivity is 5.32.", "The remaining notes are on the crystal's structure and ground state.", "The magnetic order is undecided, since the lowest states are too close to rank with confidence.", "The gap depends on the order: in r²SCAN+U and on the same k-points, another state, with opposed spins and no net moment, has a gap that is 0.16 eV wider.", "A U works against bonds between atoms of Mo or W, and favours moments in their place: in our tests with r²SCAN, it removed the pairs of MoO₂'s measured structure, and took the real La₂Mo₂O₇ from 9 to 67 meV per atom above the hull. Here such atoms have moments and lie near enough to bond, so those moments, the structure and any gap may be false, and the crystal may seem more stable than it is."]}, "run_times": {"this_property": ["HSE06 single point (9 atoms, 48 k-points, spin-polarised): 93 s on 16 vCPUs (AMD EPYC).", "HSE06 DFPT permittivity and Born charges with their ground state (9 atoms, 48 k-points, spin-polarised): 14 min on 16 vCPUs (AMD EPYC).", "PBEsol+U single point, 4 runs (9 atoms, spin-polarised): from 8 s (48 k-points, light settings) to 14 s (108 k-points) on 4 vCPUs (AMD EPYC), summing to 44 s.", "PBEsol+U single point (9 atoms, 384 k-points, spin-polarised): 17 s on 16 vCPUs (AMD EPYC).", "PBEsol+U search for the lowest filling of the orbitals, 2 runs (9 atoms, 32 k-points, spin-polarised, light settings): 7 to 25 s each on 4 vCPUs (AMD EPYC).", "PBEsol+U single point with band energies, 3 runs (9 atoms, 384 k-points, spin-polarised): from 13 s (bands at 15 k-points) to 20 s (bands at 326 k-points) on 16 vCPUs (AMD EPYC), summing to 52 s.", "PBEsol+U DFPT permittivity and Born charges with their ground state, 2 runs (9 atoms, spin-polarised): 47 s (48 k-points) and 2.4 min (144 k-points, 192-point k-mesh for the field's response in a reduced basis, 336-point k-mesh for the sum of the electric susceptibility) on 16 vCPUs (AMD EPYC).", "Together these used 5.4 vCPU-hours."]}}